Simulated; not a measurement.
{"formula": "Zn2In2O5", "space_group": "R3m", "property": "lattice thermal conductivity", "of": {"temperature_K": 300}, "method": {"name": "harmonic phonons by finite displacements in r²SCAN", "program": "Our DFT code for the forces and phonopy 4.13 for the interpolation, with our own scripts for the force constants and sums", "known_error": "In our tests of r²SCAN, 11 of 136 crystals with a measured structure had an imaginary mode, and in 7 crystals whose lowest mode was at 20i to 73i cm⁻¹, VASP's lay within 9 cm⁻¹ of it."}, "notes": ["Wavevectors q are in the reciprocal axes of the conventional cell.", "The remaining notes are on the crystal's structure and ground state.", "The gap of an oxide of Zn, Cd, In or tetravalent Sn in r²SCAN is often half the real one."], "structure": {"cell": {"a": 3.433, "c": 34.108}, "sites": [["Zn", "3a", 0, 0, 0], ["Zn", "3a", 0, 0, 0.1592], ["In", "3a", 0, 0, 0.4132], ["In", "3a", 0, 0, 0.5793], ["O", "3a", 0, 0, 0.0805], ["O", "3a", 0, 0, 0.2165], ["O", "3a", 0, 0, 0.3495], ["O", "3a", 0, 0, 0.4772], ["O", "3a", 0, 0, 0.9429]], "relaxed_in": "r²SCAN", "starting_structure": "a calculated one from the Alexandria database"}, "values": {"conductivity_W_per_m_K": null}, "ground_state": {"method": "r²SCAN", "program": "our DFT code", "energy_above_hull_meV_per_atom": 94, "magnetic_order": "none"}, "notes_on_the_results": {"notes": ["No conductivity was calculated, since the Boltzmann equation needs every phonon to be real.", "There are imaginary modes at 2 of the 4 wavevectors that were calculated. The lowest calculated mode is 30i cm⁻¹ at q = (0, 1/2, 1). It has 76% of its kinetic energy on O and 19% on Zn, and moves the atoms mostly along c. O moves furthest. So the crystal would distort at 0 K, unless zero-point motion prevents it. Heat can make such a structure stable, which harmonic phonons can't show. The interpolation between the waves goes down to 50i cm⁻¹, which may be its own error."]}, "run_times": {"this_property": ["Our DFT code, r²SCAN single point, 19 runs (9 atoms, 200 k-points): 13 to 24 s each on 4 vCPUs (AMD EPYC), summing to 6.8 min.", "Our DFT code, r²SCAN single point, 45 runs (18 atoms, 100 k-points): 9 to 25 s each on 16 vCPUs, summing to 10 min.", "Our DFT code, r²SCAN DFPT permittivity and Born charges with their ground state (9 atoms, 200 k-points, further k-points of its own for the field's response): 96 s on 4 vCPUs (AMD EPYC 9R45).", "phonopy, phonon spectrum and thermal properties from given force constants (9 atoms): 3 s on 4 vCPUs (AMD EPYC).", "phonopy, phonon density of states from given force constants (9 atoms): 2 s on 4 vCPUs (AMD EPYC).", "Together these used 3.3 vCPU-hours."]}}